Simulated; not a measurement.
{"material": "amorphous Al₆₈Hf₂₀Nb₁₂ oxide", "nominal_atomic_percent": {"Al": 25.0, "Hf": 7.35, "Nb": 4.41, "O": 63.24}, "how_its_cells_were_made": "The learned potential PET-MAD-S 1.6 cooled 6 melts of about 102 atoms (starting temperature 3000 to 3500 K) at 66 to 78 K/ps, with its pressure corrected to DFT's, to 45% of their starting temperature, and then to 300 K in a few ps. VASP, in r²SCAN+rVV10 without spin, then relaxed each glass's atoms and volume at 0 K. Springs kept the hot anions from pairing. So fast a quench leaves more disorder than a real glass has, and the composition may really crystallise or unmix.", "cell": "Number 2 of 6. One cell's values scatter about the glass's.", "atoms_in_the_cell": {"Al": 26, "Hf": 8, "Nb": 4, "O": 65}, "structure": {"method": "A learned potential's quench, last relaxed in r²SCAN+rVV10 by our DFT code.", "cubic_cell_side_angstrom": 10.554, "positions_angstrom": {"Al": [[10.13, 3.37, 9.04], [9.77, 5.21, 6.16], [6.67, 5.26, 5.23], [5.25, 9.44, 7.27], [8.64, 5.03, 1.06], [2.75, 3.04, 8.23], [2.83, 5.61, 9.22], [6.44, 1.11, 0.9], [6.96, 8.8, 4.25], [3.94, 9.36, 4.29], [7.88, 4.8, 8.61], [4.29, 1.86, 3.05], [7.47, 1.5, 3.39], [8.14, 2.73, 5.95], [2.22, 6.02, 6.77], [1.06, 2.35, 6.0], [7.17, 0.3, 5.85], [0.69, 10.17, 4.04], [3.02, 0.27, 9.2], [7.4, 1.97, 9.15], [10.21, 7.87, 5.81], [5.19, 4.97, 7.53], [7.35, 7.55, 7.22], [3.5, 10.28, 1.35], [5.85, 9.51, 9.85], [2.22, 9.17, 6.52]], "Hf": [[6.43, 7.05, 1.95], [4.73, 2.2, 6.07], [10.11, 0.28, 7.91], [5.36, 4.36, 0.37], [1.36, 8.52, 9.29], [9.75, 8.18, 2.32], [9.83, 0.59, 0.79], [2.19, 3.07, 0.98]], "Nb": [[8.51, 8.07, 9.81], [2.81, 7.29, 1.62], [10.52, 3.18, 3.33], [4.0, 4.78, 3.94]], "O": [[5.72, 0.55, 6.86], [5.16, 10.36, 0.83], [4.48, 3.28, 7.85], [6.91, 8.97, 6.03], [10.33, 7.52, 9.69], [6.97, 0.37, 9.79], [4.01, 8.96, 6.13], [3.24, 8.96, 2.48], [8.02, 6.61, 8.71], [1.7, 3.85, 2.85], [5.95, 1.8, 2.51], [3.07, 1.33, 1.86], [4.35, 0.52, 4.27], [6.89, 5.1, 1.45], [0.6, 6.35, 5.92], [0.73, 1.29, 4.63], [9.19, 1.74, 9.47], [8.61, 1.02, 6.61], [8.87, 2.35, 4.09], [9.54, 4.46, 2.44], [0.23, 10.07, 2.32], [5.41, 8.42, 3.58], [0.25, 10.29, 9.75], [1.98, 10.26, 7.93], [8.72, 4.21, 10.08], [8.7, 6.78, 1.06], [2.0, 7.68, 7.54], [8.1, 1.14, 1.66], [4.47, 10.0, 8.8], [10.16, 8.7, 4.27], [2.97, 6.13, 2.98], [0.32, 2.05, 1.77], [0.19, 9.3, 6.69], [6.29, 2.63, 10.46], [2.77, 1.91, 9.62], [8.78, 6.98, 6.22], [6.26, 8.47, 8.36], [6.69, 8.24, 0.32], [5.75, 5.67, 3.76], [3.85, 6.04, 7.86], [0.83, 3.62, 10.24], [3.39, 4.37, 10.3], [7.9, 7.69, 3.29], [6.34, 6.19, 6.68], [8.72, 9.3, 8.44], [1.87, 4.65, 8.0], [2.6, 9.68, 10.55], [0.94, 7.35, 1.81], [4.64, 6.55, 1.08], [5.38, 4.17, 5.76], [2.68, 2.15, 6.63], [3.09, 5.4, 5.37], [8.98, 9.28, 0.82], [0.34, 2.19, 7.64], [0.23, 3.78, 5.3], [2.12, 9.41, 4.75], [3.77, 2.92, 4.37], [9.54, 4.57, 7.79], [7.44, 3.11, 7.74], [8.22, 4.49, 5.45], [4.21, 3.71, 2.05], [7.54, 10.43, 4.12], [2.42, 6.99, 10.21], [6.1, 4.96, 9.11], [6.69, 2.01, 5.14]]}}, "density": {"method": "The volume that VASP's r²SCAN+rVV10 gave after the learned potential's quench.", "known_error": "It was 4% from the measured density (root mean square) in 45 oxide glasses and dense films.", "g_per_cm3": 5.0}, "thermal_conductivity": {"method": "Calculated by the harmonic theory of Allen and Feldman, in r²SCAN+rVV10 without spin, by our plane-wave PAW DFT code. That relaxed the cell's atoms again at its volume, to 0.003 eV/Å, and found its force constants by perturbation theory, at 500 eV and Γ. They were interpolated to 4×4×4 wavevectors, with the long-ranged forces of the Born charges. A mode's diffusivity sums its couplings to the others by the heat flux, and we gave that sum's delta function a Gaussian's standard deviation of 1.4 meV, which is four spacings of the lower half of the modes. The modes have Bose–Einstein statistics, and the structure is frozen at every temperature. Anharmonicity, the long free paths of sound waves, any electrons' heat and a film's interfaces are left out.", "known_error": "It usually reads low, and it failed its check on films. For about 55 bulk oxide glasses at room temperature, it gave a median 0.8 of the measured value, and 0.65 to 1.1 for eight in ten. About a quarter of those were measured as diffusivities, which we multiplied by our own heat capacities. For 19 oxide and nitride films the median was 0.8 too, but that range was 0.5 to 1.6, and it predicted the changes between one laboratory's films no better than assuming none. In–Zn and In–Ga–Zn oxides read 0.45 to 0.75, and no oxide of Hf or Zr could be checked. Other temperatures are nearly unchecked, and the cold values can be much lower still, as Si₃N₄'s was at 100 K.", "at_300_k_w_per_m_k": 1.09, "along_x_y_and_z_at_300_k_w_per_m_k": [1.1, 1.05, 1.14], "by_temperature_w_per_m_k": {"100 K": 0.439, "150 K": 0.672, "200 K": 0.854, "250 K": 0.991, "300 K": 1.09, "400 K": 1.23, "500 K": 1.3, "600 K": 1.35}}, "dielectric_response": {"method": "Perturbation theory in r²SCAN+rVV10 by our DFT code, on a shifted 2×2×2 mesh, with the ions' part from the harmonic modes at Γ. One soft mode can dominate that part in a cell.", "known_error": "These weren't themselves checked against measurements. In 356 oxide cells both constants were a median 2% above those of a method in VASP, whose static constant erred by about 25% against measured oxides. That one was 1.6 to 1.8 times too high for five of nine films with much La or Zr, and only 0.4 to 0.6 of the four highest measured constants, those of Nb₂O₅, SrTa₂O₆, LaLuO₃ and a bismuth borate.", "electronic_dielectric_constant": 3.5, "static_dielectric_constant": 13.8, "mean_born_charges_e": {"Al": 2.92, "Hf": 4.78, "Nb": 5.78, "O": -2.11}}, "run_times": ["r²SCAN+rVV10 relaxation, perturbation theory with a field and Allen–Feldman sums in our DFT code (103 atoms): 540 s on 16 vCPUs (AMD EPYC)."]}